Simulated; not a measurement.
{"formula": "Na3Li3MnI8", "space_group": "R-3m", "property": "band gap", "method": {"name": "HSE06, without phonons or spin–orbit coupling, but for the values that name the coupling", "program": "dft"}, "notes": ["Whether the gap is direct is judged in the zone of the magnetic cell, which is twice as large as the crystal's primitive cell and folds its bands.", "Excitations within a partly filled d shell can absorb light far below this gap.", "That is with the moments along c, and is only an estimate, since a magnet's band edges may be other states in the two methods.", "The remaining notes are on the crystal's structure and ground state.", "r²SCAN+U+rVV10 can choose the wrong magnetic order, or give one to a crystal that really has none."], "values": {"band_gap_eV": 4.25, "gap_type": "direct", "least_direct_gap_eV": 4.25, "band_gap_with_spin_orbit_eV": 4.17, "sizes_of_the_largest_moments_within_atomic_spheres_μB": {"Mn": 4.65}}, "structure": {"cell": {"a": 8.604, "c": 21.715}, "sites": [["Na", "9d", 0.5, 0, 0.5], ["Li", "9e", 0.5, 0, 0], ["Mn", "3a", 0, 0, 0], ["I", "6c", 0, 0, 0.2558], ["I", "18h", 0.164, 0.836, 0.0761]], "relaxed_in": "r²SCAN+U+rVV10 (U = 1.7 eV on Mn)", "starting_structure": "a calculated one from the Alexandria database"}, "ground_state": {"method": "r²SCAN+U+rVV10", "program": "dft", "energy_above_hull_meV_per_atom": 9, "band_gap_eV": 3.62, "band_gap_with_spin_orbit_eV": 3.54, "magnetic_order": "antiferromagnetic"}, "notes_on_the_results": {"notes": ["The gap with spin–orbit coupling is HSE06's, less the 0.08 eV that the coupling takes from the gap in r²SCAN+U+rVV10 on this structure.", "The remaining notes are on the crystal's structure and ground state.", "The spins lie 8.6 Å or more apart and hardly couple, so they would be paramagnetic at all but the lowest temperatures."], "on_the_method": {"known_error": "We have no test on such salts of divalent manganese, and in our tests on ten ionic halides without moments, to which it gave 4 to 6 eV, HSE06 was 1.1 to 2.6 eV narrower than the measured band gap."}}, "run_times": {"this_property": ["HSE06 single point with band energies (30 atoms, 8 k-points, bands at 4 k-points, spin-polarised): 98 s on 32 vCPUs (Intel Xeon)."]}}